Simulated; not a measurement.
{"formula": "La2Rh3ZnSb4", "space_group": "P-4m2", "property": "electric field gradients and quadrupole couplings", "method": {"name": "r²SCAN", "program": "dft", "known_error": "In our tests on 74 crystals, 83 quadrupole couplings of various elements lay typically 10% from the measured ones, and within 25% four times in five, though small ones can be far off."}, "notes": ["The gradients are for atoms at rest. Vzz is the tensor's principal value of largest size. A coupling is the size of eQVzz/h, for the isotope's tabulated quadrupole moment Q (Stone, IAEA, INDC(NDS)-0833, 2021). A site's number counts its element's sites in the structure's order.", "Spin–orbit coupling is left out, which can move the gradients at and beside Sb. In our tests it moved some heavy elements' by next to nothing, and Bi's in Bi₂Se₃ by over half."], "caution": "Some of these results are doubtful; see the notes after them.", "structure": {"cell": {"a": 4.578, "c": 10.569}, "sites": [["La", "2g", 0, 0.5, 0.251], ["Rh", "1a", 0, 0, 0], ["Rh", "2g", 0, 0.5, 0.619], ["Zn", "1b", 0.5, 0.5, 0], ["Sb", "1c", 0.5, 0.5, 0.5], ["Sb", "1d", 0, 0, 0.5], ["Sb", "2g", 0, 0.5, 0.8648]], "relaxed_in": "r²SCAN", "starting_structure": "a calculated one from the Alexandria database"}, "values": {"sites": {"La": {"Vzz_1e21_V_per_m2": -3.16, "asymmetry": 0.7, "isotope": "139La", "quadrupole_coupling_size_MHz": 15.8, "highest_NQR_line_MHz": 3.2}, "Rh1": {"Vzz_1e21_V_per_m2": -3.53, "asymmetry": 0.0}, "Rh2": {"Vzz_1e21_V_per_m2": -3.8, "asymmetry": 0.28}, "Zn": {"Vzz_1e21_V_per_m2": -2.27, "asymmetry": 0.0, "isotope": "67Zn", "quadrupole_coupling_size_MHz": 6.7, "highest_NQR_line_MHz": 2.01}, "Sb1": {"Vzz_1e21_V_per_m2": -14.7, "asymmetry": 0.0, "Vzz_axis": "along c", "isotope": "121Sb", "quadrupole_coupling_size_MHz": 192, "highest_NQR_line_MHz": 57.7}, "Sb2": {"Vzz_1e21_V_per_m2": -16.5, "asymmetry": 0.0, "Vzz_axis": "along c", "isotope": "121Sb", "quadrupole_coupling_size_MHz": 217, "highest_NQR_line_MHz": 65.1}, "Sb3": {"Vzz_1e21_V_per_m2": 9.21, "asymmetry": 0.57, "Vzz_axis": "at right angles to c", "isotope": "121Sb", "quadrupole_coupling_size_MHz": 121, "highest_NQR_line_MHz": 34.4}}}, "ground_state": {"method": "r²SCAN", "program": "dft", "energy_above_hull_meV_per_atom": 69, "magnetic_order": "none"}, "notes_on_the_results": {"notes": ["By Löwdin's projections, Sb1's p orbital along the axis of Vzz holds 1.24 electrons, and the two across it 1.06 each on average; Sb2's p orbital along the axis of Vzz holds 1.25 electrons, and the two across it 1.04 each on average; Sb3's p orbital along the axis of Vzz holds 1.28 electrons, and the two across it 1.24 each on average. These counts move charge from anions to cations, so they compare only between sites with like neighbours, and to about 0.03 electron. In our tests such counts followed large changes of a gradient, but not always those of about 10%.", "At La, Rh1, Rh2 and Zn, a coarser mesh of k-points may change the gradient by up to a quarter, or by 0.04 × 10²¹ V/m² where it is small."]}, "run_times": {"this_property": ["r²SCAN single point with electric field gradients (10 atoms, 1,800 k-points): 35 s on 16 vCPUs (AMD EPYC).", "r²SCAN single point with electric field gradients (10 atoms, 800 k-points): 51 s on 4 vCPUs (AMD EPYC).", "r²SCAN single point (10 atoms, 384 k-points): 38 s on 4 vCPUs (AMD EPYC).", "Together these used 15 vCPU-minutes."]}}